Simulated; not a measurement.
{"formula": "C22H28I4N4O2PtS2", "space_group": "P-1", "property": "band gap", "method": {"name": "HSE06, without phonons or spin–orbit coupling, but for the values that name the coupling", "program": "dft", "known_error": ""}, "notes": ["The change that spin–orbit coupling makes to the gap is from HSE06 made self-consistent with it.", "Coordinates of k are in the reciprocal axes of the conventional cell."], "structure": {"cell": {"a": 8.438, "b": 9.267, "c": 9.941, "alpha": 76.25, "beta": 78.73, "gamma": 85.98}, "sites": [["N", "2i", 0.0126, 0.6704, 0.7187], ["N", "2i", 0.1026, 0.0944, 0.2844], ["H", "2i", 0.0333, 0.3186, 0.3711], ["H", "2i", 0.0448, 0.4924, 0.8848], ["H", "2i", 0.0577, 0.7122, 0.371], ["H", "2i", 0.1235, 0.6793, 0.2005], ["H", "2i", 0.1204, 0.0107, 0.2329], ["H", "2i", 0.1443, 0.5386, 0.3497], ["H", "2i", 0.1636, 0.468, 0.5801], ["H", "2i", 0.1782, 0.3278, 0.7308], ["H", "2i", 0.2245, 0.5674, 0.7763], ["H", "2i", 0.2687, 1.0031, 0.6431], ["H", "2i", 0.3124, 0.8726, 0.2495], ["H", "2i", 0.4431, 0.7884, 0.7277], ["H", "2i", 0.446, 0.382, 0.4285], ["H", "2i", 0.486, 0.6623, 0.3326], ["Pt", "1a", 0, 0, 0], ["C", "2i", 0.0145, 0.2142, 0.2233], ["C", "2i", 0.0647, 0.6296, 0.3082], ["C", "2i", 0.1019, 0.5371, 0.7752], ["C", "2i", 0.1035, 0.4225, 0.6886], ["C", "2i", 0.1724, 0.0839, 0.4019], ["C", "2i", 0.2742, 0.9504, 0.4433], ["C", "2i", 0.3145, 0.926, 0.5772], ["C", "2i", 0.3362, 0.8541, 0.3558], ["C", "2i", 0.4132, 0.8064, 0.6236], ["C", "2i", 0.436, 0.7346, 0.4025], ["C", "2i", 0.4744, 0.7104, 0.536], ["O", "2i", 0.1492, 0.1812, 0.4692], ["S", "2i", 0.0636, 0.7835, 0.9229], ["I", "2i", 0.3079, 0.0539, 0.9368], ["I", "2i", 0.4318, 0.3696, 0.9885]], "relaxed_in": "r²SCAN+rVV10", "starting_structure": "a measured one from the Crystallography Open Database"}, "values": {"band_gap_eV": 2.35, "gap_type": "indirect", "valence_top_at": "zone-boundary point k = (0.5, 0.5, 0.5)", "conduction_bottom_at": "zone-boundary point k = (0, 0.5, 0)", "least_direct_gap_eV": 2.55, "least_direct_gap_at": "zone-boundary point k = (0.5, 0.5, 0.5)", "band_gap_with_spin_orbit_eV": 2.18, "least_direct_gap_with_spin_orbit_eV": 2.37}, "ground_state": {"method": "r²SCAN+rVV10", "program": "dft", "energy_above_hull_meV_per_atom": 187, "band_gap_eV": 1.74, "band_gap_with_spin_orbit_eV": 1.58, "magnetic_order": "none"}, "run_times": {"this_property": ["HSE06 single point with band energies, 2 runs (63 atoms): 32 s (8 k-points, bands at 1 k-point) and 48 s (12 k-points, bands at 7 k-points) on 32 vCPUs (Intel Xeon).", "HSE06+SOC single point with band energies (63 atoms, 8 k-points, bands at 1 k-point): 2.9 min on 32 vCPUs (Intel Xeon).", "Together these used 2.3 vCPU-hours."]}}